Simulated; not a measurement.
{"formula": "K3NiF6", "space_group": "I4/m", "property": "magnetic ground state among collinear orders", "method": {"name": "r²SCAN+U (U = 2.4 eV on Ni)", "program": "dft", "known_error": "On oxides and halides with a U in our tests, it told rightly whether a magnet has a net moment or is an antiferromagnet in 158 of 184, missed measured ordered moments by 0.3 μB on average, and gave an order to 10 of 11 that really have none. Its competing phases and elements may have used any of our builds. Put on one zero, their energies agreed within 0.13 meV per atom in nine of ten, but about one magnetic run in fifty ended in another state."}, "notes": ["The moments are spins alone, and a site's is that within a sphere whose radius is about 0.4 of its atom's shortest bond.", "A label such as F1 counts that element's sites, in the structure's order.", "In our tests on five chlorides and bromides, the gap in r²SCAN with a U was up to 1.5 eV too narrow. We have tested no fluoride, whose gap may be several eV too narrow."], "caution": "Some of these results are doubtful; see the notes after them.", "values": {"magnetic_order": "antiferromagnetic", "kind_of_order_is_decided_in_this_method": true, "net_moment_μB_per_formula_unit": 0.0, "site_moments_μB": {"Ni": [0.9, -0.9], "F1": [0.07, -0.07]}, "list_of_orders": [{"order": "the ground state's order (spins opposed in all of the Ni–Ni pairs at 5.87 Å and half at 6.15 Å)", "energy_meV_per_magnetic_atom": -322}, {"order": "spins opposed in none of the Ni–Ni pairs at 5.87 Å and all at 6.15 Å", "energy_meV_per_magnetic_atom": -322}, {"order": "parallel spins (2.2 μB on Ni)", "energy_meV_per_magnetic_atom": 0}]}, "structure": {"cell": {"a": 5.874, "c": 9.064}, "sites": [["K", "2a", 0, 0, 0], ["K", "4d", 0, 0.5, 0.25], ["Ni", "2b", 0, 0, 0.5], ["F", "4e", 0, 0, 0.2778], ["F", "8h", 0.2201, 0.3695, 0]], "relaxed_in": "r²SCAN+U (U = 2.4 eV on Ni)", "starting_structure": "a calculated one from the Open Quantum Materials Database"}, "ground_state": {"method": "r²SCAN+U", "program": "dft", "energy_above_hull_meV_per_atom": 3}, "notes_on_the_results": {"notes": ["By their coarse meshes of k-points, the list's energies can be several meV off.", "Spins are opposed in all of the Ni–Ni pairs at 5.87 Å and in half at 6.15 Å. The spins form alternating (110) layers, 4.2 Å apart.", "This is the lowest state found from 15 collinear starts. The list's distances and energies, per Ni, are from rougher runs with fewer k-points, on one structure close to the final one. With the two compared states relaxed and with the full k-points, this state lies 21 meV per Ni below parallel spins.", "The electrons with a U may settle in several states, and this is the lowest that a search found in this cell."]}}